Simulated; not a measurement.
{"formula": "BiPtF7", "space_group": "P2_1/c", "property": "electric field gradients and quadrupole couplings", "method": {"name": "r²SCAN", "program": "dft", "known_error": "In our tests on 74 crystals, 83 quadrupole couplings of various elements lay typically 10% from the measured ones, and within 25% four times in five, though small ones can be far off."}, "notes": ["The gradients are for atoms at rest. Vzz is the tensor's principal value of largest size. A coupling is the size of eQVzz/h, for the isotope's tabulated quadrupole moment Q (Stone, IAEA, INDC(NDS)-0833, 2021, and for Bi arXiv:2503.19488). A site's number counts its element's sites in the structure's order. The gradients are calculated with harder PAW data than usual, which can change the gradients at elements other than Bi by about a tenth.", "Spin–orbit coupling is left out, which can move the gradients at and beside Bi and Pt. In our tests it moved some heavy elements' by next to nothing, and Bi's in Bi₂Se₃ by over half.", "The remaining notes are on the crystal's structure and ground state.", "Without spin–orbit coupling, the gap in r²SCAN of a compound of Pb, Bi or Po can be far wider than the real one, as it is in PbTe and Bi₂Te₃.", "With spin–orbit coupling a gap in r²SCAN is usually too narrow, so it needn't be nearer the real one than the gap without."], "caution": "Some of these results are doubtful; see the notes after them.", "structure": {"cell": {"a": 9.082, "b": 5.483, "c": 12.167, "beta": 118.34}, "sites": [["Bi", "4e", 0.1864, 0.2359, 0.262], ["Pt", "4e", 0.269, 0.7417, 0.0395], ["F", "4e", 0.0247, 0.7482, 0.9482], ["F", "4e", 0.0312, 0.6039, 0.7293], ["F", "4e", 0.2542, 0.5689, 0.1733], ["F", "4e", 0.2755, 0.0415, 0.1258], ["F", "4e", 0.2686, 0.0664, 0.4591], ["F", "4e", 0.2902, 0.5791, 0.4099], ["F", "4e", 0.4899, 0.2241, 0.3661]], "relaxed_in": "r²SCAN", "starting_structure": "a guess, made by putting other elements into another crystal's structure, and relaxing or resizing it with learned potentials"}, "values": {"sites": {"Bi": {"Vzz_1e21_V_per_m2": -13.0, "asymmetry": 0.31, "Vzz_axis": "at 30° to its shortest bond (to F)", "isotope": "209Bi", "quadrupole_coupling_size_MHz": 132, "highest_NQR_line_MHz": 21.9}, "Pt": {"Vzz_1e21_V_per_m2": null}, "F1": {"Vzz_1e21_V_per_m2": 21.2, "asymmetry": 0.2}, "F2": {"Vzz_1e21_V_per_m2": 11.3, "asymmetry": 0.31}, "F3": {"Vzz_1e21_V_per_m2": 22.5, "asymmetry": 0.07}, "F4": {"Vzz_1e21_V_per_m2": 22.9, "asymmetry": 0.14}, "F5": {"Vzz_1e21_V_per_m2": 21.5, "asymmetry": 0.13}, "F6": {"Vzz_1e21_V_per_m2": 23.1, "asymmetry": 0.12}, "F7": {"Vzz_1e21_V_per_m2": 24.5, "asymmetry": 0.02}}}, "ground_state": {"method": "r²SCAN", "program": "dft", "energy_above_hull_meV_per_atom": 0, "magnetic_order": "none"}, "notes_on_the_results": {"notes": ["In 10²¹ V/m², Vzz comes out as +1.16 (asymmetry 0.94) at Pt. That isn't given as a value, since it's what is left of large parts that cancel, on which our codes have disagreed.", "By Löwdin's projections, Bi's p orbital along the axis of Vzz holds 0.41 electrons, and the two across it 0.38 each on average. These counts move charge from anions to cations, so they compare only between sites with like neighbours, and to about 0.03 electron. In our tests an imbalance of under 0.2 electron followed the gradient poorly.", "Where the asymmetry is near 1, Vzz's sign and axis say little.", "The remaining notes are on the crystal's structure and ground state.", "The ground state's band edges weren't searched for again with spin–orbit coupling, so its gap with that may be too wide."]}, "run_times": {"this_property": ["r²SCAN single point with electric field gradients (36 atoms, 72 k-points, 800 eV cutoff): 30 s on 16 vCPUs (AMD EPYC).", "r²SCAN single point (36 atoms, 72 k-points): 29 s on 16 vCPUs (AMD EPYC).", "Together these used 16 vCPU-minutes."]}}